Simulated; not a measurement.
{"formula": "HfPd6Au", "space_group": "P4/mmm", "property": "Mössbauer parameters", "of": {"nucleus": "197Au"}, "method": {"name": "r²SCAN", "program": "dft", "known_error": "Those of linear gold(I) were 11 to 38% too small, and those of square-planar gold(III) up to 1.9 mm/s off, most of all where the measured one is near zero."}, "notes": ["Spin–orbit coupling is left out, which can move the gradients at and beside Hf and Au. In our tests it moved some heavy elements' by next to nothing, and Bi's in Bi₂Se₃ by over half."], "structure": {"cell": {"a": 5.618, "c": 3.978}, "sites": [["Hf", "1a", 0, 0, 0], ["Pd", "2f", 0, 0.5, 0], ["Pd", "4k", 0.2471, 0.2471, 0.5], ["Au", "1c", 0.5, 0.5, 0]], "relaxed_in": "r²SCAN", "starting_structure": "a calculated one from the Alexandria database"}, "values": {"sites": {"Au": {"isomer_shift_mm_per_s": null, "quadrupole_splitting_mm_per_s": 0.18, "Vzz_1e21_V_per_m2": 1.69, "asymmetry": 0, "Vzz_axis": "along c"}}}, "ground_state": {"method": "r²SCAN", "program": "dft", "energy_above_hull_meV_per_atom": 3, "magnetic_order": "none"}, "notes_on_the_results": {"notes": ["The parameters are for atoms at rest. Velocities are for the γ ray of 77.3 keV. The splitting has the sign of eQVzz, for the ground level's tabulated quadrupole moment Q of +547 mb (Stone, IAEA, INDC(NDS)-0833, 2021).", "At Au the isomer shift comes out as +1.61 mm/s.", "By Löwdin's projections in the DFT code, Au's d orbitals hold 9.71 electrons, and dxy + dx²−y² − (dxz + dyz)/2 − dz² is −0.05, with z along the axis of Vzz. These counts move charge from anions to cations, so they compare only between sites with like neighbours, and to about 0.03 electron. A positive imbalance makes Vzz more positive, but uneven p orbitals, which aren't counted, often outweigh it.", "The isomer shift is against a source in Pt, from the density at the nucleus by a straight line that is fitted to the measured shifts of 12 sites. It misses those by nearly a fifth of their range, so the shift isn't given as a value."]}, "run_times": {"this_property": ["r²SCAN single point with electric field gradients (8 atoms, 3,146 k-points): 2.8 min on 4 vCPUs (Intel Xeon).", "r²SCAN single point with electric field gradients on a coarser k-mesh as a check (8 atoms, 1,408 k-points): 54 s on 4 vCPUs (Intel Xeon).", "r²SCAN single point (8 atoms, 686 k-points): 25 s on 4 vCPUs (AMD EPYC).", "Together these used 16 vCPU-minutes."]}}